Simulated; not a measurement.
{"formula": "BaAgScSe3", "space_group": "Pnma", "property": "band gap", "method": {"name": "HSE06, without phonons or spin–orbit coupling, but for the values that name the coupling", "program": "dft", "known_error": "In our tests on 80 compounds of Cu or Ag, HSE06 missed the measured gap by 0.35 eV on average, and was usually too narrow."}, "structure": {"cell": {"a": 14.058, "b": 4.133, "c": 10.495}, "sites": [["Ag", "4c", 0.0066, 0.25, 0.0916], ["Ba", "4c", 0.2677, 0.25, 0.548], ["Sc", "4c", 0.4834, 0.25, 0.8357], ["Se", "4c", 0.1096, 0.25, 0.862], ["Se", "4c", 0.1399, 0.25, 0.2662], ["Se", "4c", 0.4075, 0.25, 0.0696]], "relaxed_in": "r²SCAN+rVV10", "starting_structure": "a calculated one from the Open Quantum Materials Database"}, "values": {"band_gap_eV": 1.57, "gap_type": "direct", "valence_top_at": "Γ", "conduction_bottom_at": "Γ", "least_direct_gap_eV": 1.57, "band_gap_with_spin_orbit_eV": 1.54}, "ground_state": {"method": "r²SCAN+rVV10", "program": "dft", "energy_above_hull_meV_per_atom": 0, "band_gap_eV": 1.05, "magnetic_order": "none"}, "notes_on_the_results": {"notes": ["The gap with spin–orbit coupling is HSE06's, less the 0.03 eV that the coupling takes from the gap in r²SCAN on this structure."]}, "run_times": {"this_property": ["HSE06 single point with band energies (24 atoms, 24 k-points, bands at 2 k-points): 36 s on 32 vCPUs (AMD EPYC).", "r²SCAN single point (24 atoms, 20 k-points): 19 s on 4 vCPUs (AMD EPYC).", "r²SCAN single point (24 atoms, 72 k-points): 16 s on 16 vCPUs (AMD EPYC).", "r²SCAN single point with band energies (24 atoms, 20 k-points, bands at 45 k-points): 18 s on 16 vCPUs (AMD EPYC).", "r²SCAN single point with band energies (24 atoms, 20 k-points, bands at 4 k-points): 25 s on 4 vCPUs (AMD EPYC).", "r²SCAN+SOC single point with band energies (24 atoms, 20 k-points, with a search for the band edges over many further k-points): 45 s on 16 vCPUs (AMD EPYC).", "Together these used 43 vCPU-minutes.", "Of these, the runs added for a study of the band edges with spin–orbit coupling (methods run: r²SCAN, r²SCAN+SOC) used 24 vCPU-minutes.", "A calculation may also rest on runs that weren't added for it."]}}